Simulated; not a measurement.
{"formula": "AgZnPO4", "space_group": "P2_1/c", "property": "spin–orbit splittings at the band edges", "method": {"name": "r²SCAN with spin–orbit coupling", "program": "dft", "known_error": "In our tests on 11 semiconductors with no atom heavier than tellurium, r²SCAN's split-off energies were typically 5% under the measured ones (in Carrier and Wei, arXiv:cond-mat/0403409), while its gaps are usually too narrow, and its spin splittings have had only one test against measurement (Sakano et al., arXiv:1205.3005)."}, "notes": ["The bands, and so the gap, were made self-consistent with spin–orbit coupling, with no atom moved.", "The crystal has an inversion, which with time reversal keeps every level twofold, so no band's spins are split.", "Coordinates of k are in the reciprocal axes of the conventional cell.", "The remaining notes are on the crystal's structure and ground state.", "r²SCAN puts Cu's and Ag's filled d levels too high, so such a compound's gap is typically 0.8 to 1.5 eV too narrow, and can close."], "caution": "The crystal's structure or ground state is in some doubt; see the notes after the results.", "values": {"r²SCAN_gap_without_the_coupling_eV": 2.26, "r²SCAN_gap_with_the_coupling_eV": 2.23, "valence_top_at": "zone-boundary point k = (0.5, 0, 0)", "conduction_bottom_at": "Γ", "valence_spin_splitting_meV": 0, "valence_spin_splitting_coefficient_α_eV_Å": 0, "conduction_spin_splitting_meV": 0, "conduction_spin_splitting_coefficient_α_eV_Å": 0}, "structure": {"cell": {"a": 5.118, "b": 10.449, "c": 8.874, "beta": 124.1}, "sites": [["Ag", "4e", 0.1709, 0.1056, 0.4841], ["Zn", "4e", 0.343, 0.6579, 0.5263], ["P", "4e", 0.3856, 0.106, 0.2065], ["O", "4e", 0.0711, 0.122, 0.1905], ["O", "4e", 0.3506, 0.6711, 0.1156], ["O", "4e", 0.351, 0.1646, 0.0376], ["O", "4e", 0.4779, 0.537, 0.7238]], "relaxed_in": "r²SCAN", "starting_structure": "a measured one from the Crystallography Open Database"}, "ground_state": {"method": "r²SCAN", "program": "dft", "energy_above_hull_meV_per_atom": 0, "magnetic_order": "none"}, "notes_on_the_results": {"notes": ["Without the coupling, neither edge is a threefold level that lies clear of the other bands, so no split-off energy is given.", "The remaining notes are on the crystal's structure and ground state.", "Learned potentials relaxed some other structures of this formula and put them higher, and DFT didn't calculate them, so one may still be lower."]}, "run_times": {"this_property": ["r²SCAN+SOC single point with band energies (28 atoms, 36 k-points, with a search for the band edges over many further k-points): 22 min on 16 vCPUs (AMD EPYC)."]}}